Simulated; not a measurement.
{"formula": "RhGa6", "space_group": "C2/c", "property": "optical response and colour of a metal", "method": {"name": "r²SCAN", "program": "dft", "known_error": "In our tests on 21 metals, its reflectance near 633 nm missed the measured one by 4 percentage points in the median, but by 19 to 28 in copper, TiN and AuAl₂, and in an earlier test by 38 in VN."}, "notes": ["The spectrum is that of independent particles, without local fields or spin–orbit coupling. The free electrons' damping isn't calculated, but taken as 0.1 eV. The transitions between bands are smeared by 0.1 eV, and their lifetimes, which would smooth peaks and dips, are left out.", "A reflectance is a flat surface's at normal incidence, and the colour is that of its mirror reflection in daylight. They and ε are means over polarisations. The film is free-standing and has that mean ε, and the sunlight is AM1.5G. The sphere is far smaller than the wavelength, and a value for a range is a mean over photon energy.", "The lowest plasmon is taken as the first energy at which ε₁ rises through zero with an ε₂ under 2, or under 5 if that zero is sharp. The strongest peak of energy loss can lie far higher. Over 8 eV ε₁ often grazes zero, so the plasmon can be many eV wide, and another zero could have counted. Its energy hasn't been tested against measurement."], "values": {"unscreened_plasma_energy_of_free_electrons_eV": 5.05, "least_unscreened_plasma_energy_over_polarisations_eV": 4.34, "polarisation_of_plasmon_and_onset": "in the direction in which the crystal conducts best", "lowest_plasmon_eV": 14.92, "interband_onset_eV": null, "reflectance_percent": {"450 nm": 66, "550 nm": 67, "633 nm": 68, "650 nm": 68}, "permittivity_at_633_nm": {"ε1": -11, "ε2": 36}, "interband_ε2": {"0.5 eV": 114, "0.75 eV": 76, "1 eV": 55, "1.25 eV": 50, "1.5 eV": 45, "2 eV": 35, "3 eV": 21, "5 eV": 7.9}, "plasmonic_quality_−ε1/ε2_at_633_nm": 0.29, "colour_CIELAB": {"L*": 86, "a*": 0, "b*": 1, "C*": 1}, "sunlight_absorbed_by_an_opaque_piece_percent": 30, "daylight_through_a_10_nm_film_percent": 12, "width_of_hyperbolic_range_eV": 0.0, "absorption_of_a_small_sphere_in_water_um2_per_um3": {"400 to 700 nm": 9.0, "700 to 1350 nm": 2.9}, "mean_interband_ε2_from_800_to_2500_nm": 64}, "structure": {"cell": {"a": 8.133, "b": 6.364, "c": 8.958, "beta": 100.44}, "sites": [["Rh", "4e", 0, 0.0643, 0.25], ["Ga", "8f", 0.0582, 0.4053, 0.3971], ["Ga", "8f", 0.1533, 0.0791, 0.0073], ["Ga", "8f", 0.1774, 0.2765, 0.7143]], "relaxed_in": "r²SCAN", "starting_structure": "a calculated one from the Alexandria database"}, "ground_state": {"method": "r²SCAN", "program": "dft", "energy_above_hull_meV_per_atom": 82, "magnetic_order": "none"}, "notes_on_the_results": {"notes": ["The free electrons' plasma energy is 5.05 eV (5.6 at 39° from c, 5.1 along b and 4.3 at 49° from a). The plasmon is given for light polarised in the direction in which the crystal conducts best. With the transitions between bands, the lowest plasmon lies at 14.92 eV, where that polarisation's ε₁ rises through zero and ε₂, with the free electrons' part, is 0.29.", "For light polarised in the direction in which the crystal conducts best, the ε₂ of the transitions between bands is already over 1 at 0.3 eV, the lowest energy that is looked at, so no onset is given. A clear window, in which it stays under 1 just above the plasmon, is looked for only where the plasmon lies under 5 eV.", "At 633 nm, depending on the polarisation, the reflectance runs from 67 to 70%, a contrast of 3 points.", "The absorption of a small sphere of it in water has no strong, clear peak between 0.5 and 5 eV, but rises to 48 μm² per μm³ by 5 eV. The sphere's plasmon needs ε₁ near −3.5 and a small ε₂.", "From 0.85 eV to 1.60 eV, ε₁ is negative for one polarisation and positive for another. But to count as hyperbolic it has to be larger in size than ε₂ in both, and no such range is 0.05 eV wide. Within that stretch it comes nearest at 1.13 eV, where ε is −27 + 57i at 35° from c and 8.7 + 56i at 45° from a."]}, "run_times": {"this_property": ["r²SCAN single point with independent-particle optics (14 atoms, 288 k-points, 144-point k-mesh for the optics, 176 bands, k·p interpolation between the k-points): 42 s on 16 vCPUs (AMD EPYC)."]}}